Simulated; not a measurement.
{"material": "amorphous Si₉₁B₉ oxynitride with 38% N", "family": "silicate glasses and oxynitrides", "design": {"base": "Si", "second": "B", "second_percent": 9, "third": null, "third_percent": 0, "fourth": null, "fourth_percent": 0, "nitrogen": 38}, "nominal_atomic_percent": {"B": 3.41, "N": 23.62, "O": 38.54, "Si": 34.43}, "method": "One cell of this glass, which learned potentials quenched from the melt and DFT then relaxed. One cell's values scatter about the glass's. Springs kept the hot anions from pairing. So fast a quench leaves more disorder than a real glass has, and the composition may really crystallise or unmix. VASP then calculated the cells in r²SCAN+rVV10 at one k-point, without spin. A cell counts as relaxed if no force is over 0.15 eV/Å. A learned potential proposes how the ions follow a strain or a field, and directions in which it slides are pinned. That can leave one cell's modulus a fifth too high. The moduli are Voigt's averages, an upper bound. Neighbours are counted within 1.32 times the cation's usual distance to its three nearest anions, and their means are over the cations. The mean bond length averages each kind of bond's median. The formation energy is from the elements' crystals and molecules, whose runs had their own cutoff and k-meshes, with no correction. The electrons' responses are plain r²SCAN's. The spectrum is of independent electrons on a finer mesh, with the empty bands raised by HSE06's shift. Tauc's line is fitted where α is 30,000 to 200,000 per cm, and no gap is given where it ends well below the cells' lowest transitions. The index is at 633 nm, from ε∞ in a finite field, with that spectrum's dispersion.", "check_against_measurements": {"summary": "Against measurements on dense films and bulk glasses of oxides and oxynitrides, this method's mean error, and its root-mean-square error in a change, were: density 1% low and 5% (45 cases); Young's modulus 18% low and 21% (29 cases); index 1% high and 3% (34 cases); dielectric constant κ 3% low and 37% (76 cases); Tauc gap 13% low and 23% (31 cases, and 1 with no value). Over amorphous materials of all sorts, they were 1% high and 2% for 50 bond lengths, and 1% high and 13% for 53 coordination numbers. No formation energy or thermal conductivity was compared.", "properties": {"density": {"bar": "met", "least_change_taken_as_resolved": "12%"}, "Young's modulus": {"bar": "missed, with an error in a change of 21% (23% among films), against a bar of 11% and 64% for predicting no change", "least_change_taken_as_resolved": "26%"}, "refractive index": {"bar": "missed, with an error in a change of 4.1% among films, against a bar of 3.5% and 19% for predicting no change", "least_change_taken_as_resolved": "7%"}, "dielectric constant κ": {"bar": "missed, with an error in a change of 37% (45% among films), against a bar of 15% and 90% for predicting no change", "least_change_taken_as_resolved": "57%"}, "Tauc gap": {"bar": "missed, with an error in a change of 23%, against a bar of 9% and 39% for predicting no change", "least_change_taken_as_resolved": "26%"}, "mean bond length": {"bar": "missed, with an error in a change of 2.7% among films, against a bar of 2% and 22% for predicting no change", "least_change_taken_as_resolved": "4%"}, "mean coordination number": {"bar": "missed, with an error in a change of 13% (15% among films), against a bar of 10% and 69% for predicting no change", "least_change_taken_as_resolved": "17%"}}}, "caution": "Some of these results are doubtful; see the notes after them.", "atoms_in_the_cell": {"B": 3, "N": 23, "O": 38, "Si": 34}, "density_g_per_cm3": 2.564, "youngs_modulus_gpa": 124.624, "mean_coordination": 3.892, "mean_bond_length_angstrom": 1.663, "formation_energy_ev_per_atom": -2.077, "static_dielectric_constant": 5.542, "refractive_index": 1.685, "tauc_gap_ev": 5.29, "bulk_modulus_gpa": 79.771, "shear_modulus_gpa": 50.267, "electronic_dielectric_constant": 2.787, "hse06_gap_between_levels_at_gamma_ev": 4.516, "failures": [], "structure_from_the_learned_potential": {"cubic_cell_side_angstrom": 10.757, "positions_angstrom": {"B": [[7.831, 5.662, 0.176], [0.158, 1.549, 9.894], [6.861, 3.8, 8.148]], "N": [[9.843, 0.301, 3.824], [0.9, 1.966, 4.171], [8.038, 3.078, 8.014], [1.779, 0.097, 2.032], [3.223, 10.29, 10.719], [5.835, 4.514, 8.293], [9.736, 2.205, 9.982], [3.965, 1.268, 8.424], [5.198, 3.841, 1.148], [7.15, 6.497, 1.036], [1.276, 4.84, 3.429], [8.499, 4.832, 10.183], [9.613, 3.276, 3.923], [9.956, 8.611, 2.52], [1.046, 7.41, 4.216], [3.281, 2.023, 0.369], [7.35, 4.476, 2.888], [4.172, 4.089, 3.777], [5.026, 6.335, 2.311], [2.844, 4.813, 1.196], [5.947, 10.4, 4.31], [1.212, 0.762, 9.923], [6.591, 0.72, 7.092]], "O": [[3.484, 4.136, 9.423], [2.222, 8.158, 6.477], [10.579, 4.19, 8.401], [7.939, 0.087, 10.238], [0.827, 8.865, 0.276], [9.132, 8.402, 0.096], [1.265, 10.076, 4.768], [0.701, 5.238, 6.03], [9.664, 6.443, 7.524], [3.881, 6.361, 7.896], [7.316, 7.129, 6.636], [3.064, 6.054, 5.104], [9.557, 6.009, 3.311], [3.429, 9.043, 4.239], [5.608, 5.426, 5.546], [0.387, 6.438, 1.134], [7.661, 10.059, 1.994], [3.458, 1.619, 3.05], [2.76, 8.502, 8.92], [1.365, 6.378, 8.313], [3.684, 4.094, 6.678], [5.636, 8.611, 2.345], [9.386, 7.766, 5.22], [7.06, 6.916, 3.969], [8.531, 5.176, 5.482], [6.045, 2.173, 3.034], [9.709, 0.406, 1.214], [4.402, 10.315, 6.405], [4.858, 1.969, 5.277], [5.221, 8.004, 5.621], [7.665, 2.319, 1.014], [4.32, 7.725, 0.052], [5.029, 0.225, 1.69], [5.136, 9.618, 8.846], [9.58, 1.578, 6.349], [7.483, 1.978, 5.239], [0.399, 3.613, 1.592], [6.486, 8.68, 0.022]], "Si": [[6.666, 6.02, 2.647], [0.447, 3.357, 3.261], [2.591, 7.34, 7.838], [4.733, 9.421, 5.115], [6.153, 0.997, 5.414], [9.288, 10.217, 2.534], [5.029, 0.159, 7.822], [6.012, 10.122, 2.625], [9.931, 1.781, 4.73], [2.006, 8.651, 4.941], [10.468, 7.942, 0.987], [6.283, 6.866, 5.425], [8.68, 1.312, 0.289], [3.727, 3.652, 0.201], [10.137, 7.476, 3.817], [1.51, 5.849, 4.735], [4.601, 2.464, 3.77], [3.996, 8.996, 9.834], [7.989, 1.788, 6.828], [3.456, 0.809, 1.624], [7.85, 9.388, 0.205], [5.61, 7.572, 1.053], [3.078, 1.042, 9.744], [0.239, 5.526, 7.569], [9.219, 3.723, 9.175], [4.227, 4.89, 2.227], [0.963, 0.373, 3.573], [6.61, 3.21, 1.919], [8.717, 4.698, 3.927], [8.77, 6.63, 6.215], [1.564, 10.266, 0.439], [1.228, 5.073, 1.698], [4.127, 4.852, 5.307], [4.211, 4.757, 8.1]]}}, "structure_relaxed_by_dft": {"cubic_cell_side_angstrom": 10.749, "positions_angstrom": {"B": [[7.827, 5.67, 0.17], [0.155, 1.541, 9.871], [6.854, 3.817, 8.16]], "N": [[9.828, 0.303, 3.822], [0.898, 1.964, 4.171], [8.029, 3.09, 8.005], [1.771, 0.087, 2.028], [3.22, 10.285, 10.725], [5.843, 4.554, 8.323], [9.724, 2.203, 9.972], [3.978, 1.275, 8.429], [5.19, 3.839, 1.149], [7.135, 6.492, 1.034], [1.273, 4.84, 3.419], [8.504, 4.83, 10.182], [9.611, 3.284, 3.931], [9.948, 8.599, 2.516], [1.051, 7.403, 4.21], [3.279, 2.024, 0.368], [7.333, 4.472, 2.892], [4.163, 4.074, 3.772], [5.022, 6.331, 2.311], [2.843, 4.81, 1.188], [5.945, 10.386, 4.308], [1.205, 0.742, 9.899], [6.588, 0.729, 7.079]], "O": [[3.478, 4.127, 9.41], [2.225, 8.148, 6.47], [10.588, 4.175, 8.4], [7.929, 0.089, 10.223], [0.829, 8.844, 0.274], [9.116, 8.397, 0.093], [1.261, 10.069, 4.771], [0.715, 5.231, 6.029], [9.663, 6.432, 7.528], [3.884, 6.361, 7.89], [7.309, 7.137, 6.641], [3.075, 6.042, 5.097], [9.543, 6.006, 3.308], [3.424, 9.035, 4.226], [5.619, 5.415, 5.533], [0.376, 6.42, 1.12], [7.659, 10.06, 1.988], [3.461, 1.582, 3.052], [2.759, 8.514, 8.908], [1.371, 6.374, 8.316], [3.7, 4.087, 6.679], [5.637, 8.601, 2.356], [9.382, 7.766, 5.223], [7.057, 6.92, 3.972], [8.525, 5.177, 5.489], [6.036, 2.159, 3.03], [9.709, 0.397, 1.204], [4.4, 10.309, 6.398], [4.852, 1.964, 5.277], [5.203, 7.992, 5.621], [7.659, 2.309, 1.021], [4.309, 7.715, 0.047], [5.037, 0.22, 1.667], [5.139, 9.609, 8.833], [9.569, 1.572, 6.349], [7.48, 1.993, 5.223], [0.401, 3.604, 1.586], [6.464, 8.689, 0.034]], "Si": [[6.665, 6.022, 2.648], [0.45, 3.354, 3.261], [2.593, 7.341, 7.838], [4.727, 9.412, 5.108], [6.154, 0.996, 5.402], [9.288, 10.207, 2.532], [5.03, 0.163, 7.814], [6.006, 10.116, 2.62], [9.918, 1.781, 4.725], [2.001, 8.643, 4.937], [10.452, 7.928, 0.982], [6.278, 6.865, 5.426], [8.676, 1.311, 0.286], [3.724, 3.648, 0.198], [10.131, 7.468, 3.816], [1.518, 5.842, 4.729], [4.589, 2.45, 3.767], [3.998, 8.995, 9.83], [7.98, 1.8, 6.82], [3.455, 0.792, 1.607], [7.835, 9.385, 0.202], [5.597, 7.568, 1.055], [3.068, 1.042, 9.734], [0.25, 5.516, 7.568], [9.216, 3.717, 9.17], [4.219, 4.891, 2.227], [0.972, 0.376, 3.571], [6.6, 3.205, 1.92], [8.703, 4.697, 3.93], [8.764, 6.631, 6.222], [1.549, 10.256, 0.435], [1.229, 5.068, 1.691], [4.136, 4.838, 5.301], [4.219, 4.756, 8.098]]}}, "notes_on_the_results": {"known_limit": "Over the 6 cells of amorphous Si₉₁B₉ oxynitride with 38% N, 5 of the 20 B atoms have only two neighbours. The learned potential's fast quench often leaves such atoms, so boron's coordination here, and the properties that depend on it, needn't be a real glass's."}, "run_times": ["melt and quench on the learned potential PET-MAD-S 1.6 (with VASP's single points, to correct its pressure), 6 runs (98 to 100 atoms): 4,871 to 7,073 s each on 4 vCPUs (AMD EPYC).", "r²SCAN+rVV10 relaxation in VASP, 6 runs (98 to 100 atoms): 173 to 538 s each on 16 vCPUs (AMD EPYC, Intel Xeon).", "r²SCAN response to a field in VASP, 4 runs (98 to 100 atoms): 645 to 1,635 s each on 16 vCPUs (AMD EPYC, Intel Xeon).", "r²SCAN+rVV10 force constants in VASP, 4 runs (98 to 100 atoms): 393 to 530 s each on 16 vCPUs (AMD EPYC, Intel Xeon).", "r²SCAN+rVV10 elastic constants in VASP, 6 runs (98 to 100 atoms): 638 to 1,692 s each on 16 vCPUs (AMD EPYC, Intel Xeon).", "HSE06 levels in VASP, 4 runs (98 to 100 atoms): 102 to 399 s each on 16 vCPUs (AMD EPYC, Intel Xeon).", "r²SCAN optical spectrum in VASP, 4 runs (98 to 100 atoms): 294 to 815 s each on 16 vCPUs (AMD EPYC, Intel Xeon).", "r²SCAN response to a field in VASP (again, by damped steps, as the Born charges had missed their sum rule), 2 runs (98 to 100 atoms): 1,176 to 2,741 s each on 16 vCPUs (Intel Xeon)."]}